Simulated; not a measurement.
{"formula": "Ba2Ag12In7", "space_group": "P-6", "property": "orbital make-up of the electronic states", "method": {"name": "r²SCAN, with Löwdin's projections of the states", "program": "our DFT code", "known_error": "In our tests on 61 crystals, our DFT code and VASP agreed within 0.05 eV on a centre and 1 point on a share nine times in ten, but another choice of orbitals often changes a share by 10 to 60% of itself, and typically moves a centre by 0.1 eV, or by 0.3 for an early metal's d and 0.7 for a metal's p."}, "notes": ["Our DFT code projects the states on free atoms' orbitals, made orthogonal by Löwdin's method, and our own script averages over energy, so counts and shares are approximate.", "A shell's centre is the mean energy of the middle 80% of its filled states, over all its element's atoms, and its marks are the means around their 10% and 90% points. Its count includes its share of the bonds, so a formally empty shell has one too.", "Energies are from the Fermi level, and states are counted down to −12 eV, or −17 for Ba 5p, In 5s and In 5p. A shell may have gaps between its marks, so its centre is a mean and needn't be a level. Weight in a distant band can pull a mark far out, and the centre too.", "Densities of states are of both spins, and are converged to about 5%, except beside narrow peaks and in dips. Those at the Fermi level are averaged over about 0.1 eV, so beside a steep edge they take in its tail.", "The rest of the states lies in shells that aren't named, such as most elements' outer s, or in no orbital, as between the atoms. Most metals' empty p shells aren't projected on, so their neighbours' counts and shares take in part of that weight.", "The empty d shell of Ba is projected on for the shares, and not for the counts.", "The d shell of Ba is wide enough to take in part of the neighbours' states, so its weight at the Fermi level can be too high.", "These states are calculated without spin–orbit coupling, which would split Ba 5p and In 5p."], "values": {"filled_shells": {"Ba 5p": {"electrons_per_atom": 6.0, "centre_eV": -13.99, "lower_mark_eV": -14.1, "upper_mark_eV": -13.7}, "Ag 4d": {"electrons_per_atom": 9.8, "centre_eV": -5.08, "lower_mark_eV": -6.0, "upper_mark_eV": -4.1}, "In 5s": {"electrons_per_atom": 1.4, "centre_eV": -5.6, "lower_mark_eV": -8.1, "upper_mark_eV": -1.4}, "In 5p": {"electrons_per_atom": 2.5, "centre_eV": -2.8, "lower_mark_eV": -6.5, "upper_mark_eV": -0.5}}, "states_at_the_fermi_level_per_eV_per_atom": 0.29, "mean_states_per_eV_per_atom_in_ranges_from_the_fermi_level": {"−1.5 to 0 eV": 0.36, "−0.3 to 0 eV": 0.32, "0 to 0.3 eV": 0.32, "0 to 1.5 eV": 0.34}, "shares_at_the_fermi_level_percent": {"In 5p": 50, "Ba 5d": 14, "In 5s": 8, "Ag 4d": 8, "the rest": 19}, "states_at_the_fermi_level_per_eV_per_atom_of_its_element": {"Ba 5d": 0.44, "Ag 4d": 0.041, "In 5s": 0.073, "In 5p": 0.44}}, "structure": {"cell": {"a": 10.858, "c": 4.62}, "sites": [["Ba", "1a", 0, 0, 0], ["Ba", "1d", "1/3", "2/3", 0.5], ["Ag", "3j", 0.1822, 0.371, 0], ["Ag", "3j", 0.3658, 0.2023, 0], ["Ag", "3k", 0.0134, 0.748, 0.5], ["Ag", "3k", 0.5579, 0.4053, 0.5], ["In", "1e", "2/3", "1/3", 0], ["In", "3j", 0.0265, 0.515, 0], ["In", "3k", 0.2858, 0.0115, 0.5]], "relaxed_in": "r²SCAN", "starting_structure": "a calculated one from the Alexandria database"}, "ground_state": {"method": "r²SCAN", "program": "our DFT code", "energy_above_hull_meV_per_atom": 46, "magnetic_order": "none"}, "notes_on_the_results": {"notes": ["Within 1.5 eV of the Fermi level the density of states, per eV and atom and averaged over about 0.1 eV, is highest (0.44) at −1.15 eV. Within 1.5 eV of the Fermi level it is lowest (0.28) at +0.65 eV."]}, "run_times": {"this_property": ["Our DFT code, r²SCAN single point with density of states, 2 runs (21 atoms, 128 k-points, 686-point k-mesh for the density of states): 2.9 to 3.7 min each on 16 vCPUs (Intel Xeon).", "Of these, the runs added for the analysis of the shells (methods run: r²SCAN) used 60 vCPU-minutes.", "Of these, the runs added for the analysis of the Fermi level (methods run: r²SCAN) used 46 vCPU-minutes.", "A calculation may also rest on runs that weren't added for it."]}}